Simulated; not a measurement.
{"property": "energy of a planar fault", "host": "Au", "host_structure": "fcc", "fault": "intrinsic stacking fault on (1 1 1)", "condition": "+2% of biaxial strain", "series": ["The intrinsic stacking fault on (1 1 1) in fcc Au, by biaxial strain"], "definition": "The energy is the excess over the perfect crystal, for each unit of the fault's area. The strain lies in the fault's plane, and the crystal is free along the normal.", "method": "r²SCAN, with plane waves and PAW, in a periodic cell of 11 atoms with no vacuum, and one fault in its 26 Å. The stacking defines the structure, so none was searched for. The atoms and the cell relaxed along the normal, keeping the threefold symmetry. The plane waves faded out smoothly about a cutoff of 420 eV, with Gaussian smearing of 0.2 eV, and energies are taken to zero width. It was relaxed on 21×21×3 k-points, and its energy is on 37×37×5. The DFT code's search for lower electronic states ran on each final structure, and included magnetic ones. PBEsol, RPBE and LDA repeated it as single points on r²SCAN's structures, at 330, 330 and 330 eV. The structures were scaled by 0.990 for PBEsol, 1.018 for RPBE and 0.981 for LDA, which brings the pure host to that functional's own volume. There is no spin–orbit coupling, and no vibration or temperature. Neighbours are listed out to 3.56 Å, or to 1.22 times the nearest one's distance if that is more.", "known_errors": "Against measured intrinsic faults in eight fcc metals, three of them from compilations, the median error was 7% (11 mJ/m²) in r²SCAN, 9% in PBEsol and 21% in RPBE. Other stackings weren't checked, nor any hcp metal but Co. Cells half as long again moved 14 faults' energies by 1.2 mJ/m² (0.5%) on average, and at most by 9 (2.5%). A metal's expansion is an estimate, corrected by the finer mesh's stress and a guessed stiffness, and can differ by 0.05 Å from its relaxed structure's. The effect of strain or of carriers hasn't been checked against measurements.", "fault_energy_mJ_per_m2": {"r2SCAN": 66.8, "PBEsol": 72.0, "RPBE": 53.2, "LDA": 78.3}, "agreement": "The methods agree on the sign. They span 25.1, or 37% of their mean size.", "at_the_fault_r2SCAN": {"energy_for_each_cell_of_the_plane_meV": 31.9, "area_of_that_cell_ang2": 7.66, "on_the_coarser_mesh_mJ_per_m2": 73.7, "expansion_along_the_normal_ang": 0.06, "layers_by_cubic_or_hexagonal_stacking": "ccccchhcccc", "nearest_inequivalent_atoms": [{"element": "Au", "height_ang": -3.5, "stacking": "cubic", "neighbours_ang": "3 Au at 2.882, 3 Au at 2.895, 6 Au at 2.975", "bader_charge_e": 0.0}, {"element": "Au", "height_ang": -1.17, "stacking": "hexagonal", "neighbours_ang": "3 Au at 2.895, 3 Au at 2.908, 6 Au at 2.975", "bader_charge_e": 0.0}]}, "perfect_crystal_r2SCAN": {"space_group": "Fm-3m (225)", "unstrained_cell_to_which_the_indices_refer": {"a_ang": 4.124, "b_ang": 4.124, "c_ang": 4.124, "alpha": 90.0, "beta": 90.0, "gamma": 90.0}, "bulk_modulus_at_fixed_shape_and_sites_GPa": 154, "stress_xx_yy_zz_GPa_tension_positive": [1.9, 1.9, 0.0], "atoms": [{"element": "Au", "neighbours_ang": "6 Au at 2.882, 6 Au at 2.975", "bader_charge_e": 0.0}]}, "structure_r2SCAN": {"space_group": "P-3m1 (164)", "cell_ang": [[2.975, 0.0, 0.0], [1.487, 2.576, 0.0], [0.0, 0.0, 25.522]], "atoms_ang": ["Au 0.000 0.000 -0.029", "Au 2.975 1.717 2.285", "Au 1.487 0.859 4.599", "Au 0.000 0.000 6.914", "Au 2.975 1.717 9.229", "Au 1.487 0.859 11.559", "Au 2.975 1.717 13.906", "Au 1.487 0.859 16.236", "Au 0.000 0.000 18.551", "Au 2.975 1.717 20.865", "Au 1.487 0.859 23.179"]}, "run_times": ["r²SCAN relaxation of the perfect crystal, in the DFT code (1 atoms): 12 s on 8 vCPUs (AMD EPYC).", "r²SCAN relaxation of a fault, with single points of it and of the perfect crystal, in the DFT code (11 atoms): 236 s on 16 vCPUs (AMD EPYC).", "PBEsol search for the perfect crystal's volume, in the DFT code (1 atoms): 5 s on 8 vCPUs (AMD EPYC).", "PBEsol single points on r²SCAN's structures, in the DFT code (11 atoms): 566 s on 16 vCPUs (Intel Xeon).", "RPBE search for the perfect crystal's volume, in the DFT code (1 atoms): 5 s on 8 vCPUs (AMD EPYC).", "RPBE single points on r²SCAN's structures, in the DFT code (11 atoms): 271 s on 16 vCPUs (Intel Xeon).", "LDA search for the perfect crystal's volume, in the DFT code (1 atoms): 4 s on 8 vCPUs (AMD EPYC).", "LDA single points on r²SCAN's structures, in the DFT code (11 atoms): 233 s on 16 vCPUs (Intel Xeon)."]}